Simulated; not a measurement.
{"material": "amorphous Sr₀.₇Sc₀.₃O₁.₁₅ on 4H-SiC", "family": "amorphous insulators on GaN and silicon carbide", "design": {"channel": "4H-SiC", "host": "Sr", "guest": "Sc", "share": 0.3, "nitrogen": 0}, "what": "one periodic stack of amorphous Sr₀.₇Sc₀.₃O₁.₁₅ and 4H-SiC(0001), with two interfaces", "formula": "Sc14Sr32C120H24O65Si120", "method": "Quenched from the melt with the learned potential PET-MAD, and partly relaxed in r²SCAN with the channel's inner planes held. The barriers use this stack's line-up, HSE06 edges for the channel, and dielectric-dependent PBE0 edges for the vibrating glass. The channel is two mirrored halves, whose backs are capped with hydrogen and face each other across a gap.", "check_against_measurements": {"summary": "Barriers for holes were compared with 18 photoemission values from three groups, mostly of simple oxides on GaN. A change of insulator within one group's values was 0.63 eV off, against 1.03 eV for predicting no change, but among the metal oxides alone it was hardly better than predicting no change. Barriers for electrons failed the same check (1.6 eV off, no better than no change), and oxynitrides, the interface's own dipole and the other properties are unchecked.", "properties": {"barrier for holes": {"bar": "missed, with an error in a change of 0.63 eV, where 0.5 was allowed and predicting no change gives 1.03", "least_change_taken_as_resolved": "0.65 eV"}}, "failed": {"barrier for electrons": "an error in a change of 1.63 eV, against a bar of 0.50 and 1.60 for predicting no change"}}, "known_limit": "Against 12 measured cases on GaN and SiC, ten of this method's conduction edges were within about 0.8 eV, as often high as low. MgO's was about 3 eV too low, and that of an oxide of Al and Ti 1.5 eV too high. So a change in the barrier for electrons between insulators was no better than predicting none.", "caveats": ["By our own rule, a cell is partly crystallised if its cations' strongest Bragg peak is over half a perfect crystal's. Glassy ones have 0.15 to 0.4 of it, and some lie between.", "The hybrid's gaps of these glasses can miss those of real films by about 2 eV either way. Silica's is 9.9 eV against a measured 8.9 (Afanas'ev and Stesmans, 2000), and MgO's barriers on GaN are 2.3 eV for holes and 0.1 for electrons, against a measured 1.2 and 2.8 (Supardan and colleagues, 2019)."], "quench_ps": 13.8, "partly_crystallised": false, "strongest_bragg_peak_of_the_cations": 0.213, "barriers_ev": {"electrons": -0.516, "holes": 2.184}, "r2scan_gap_at_one_k_point_ev": 1.36, "largest_force_left_ev_angstrom": 0.083, "structure_from_learned_potential": {"lattice_angstrom": [[9.228, 5.328, 0.0], [-9.228, 5.328, 0.0], [0.0, 0.0, 50.2]], "sites_fractional": [["Si", 0.9989, 0.4986, 0.5475], ["Si", 0.1673, 0.8325, 0.5335], ["Si", 0.0013, 0.9971, 0.5463], ["Si", 0.1685, 0.3348, 0.5471], ["Si", 0.3391, 0.6754, 0.5472], ["Si", 0.3271, 0.1652, 0.5475], ["Si", 0.5024, 0.5055, 0.5472], ["Si", 0.6709, 0.8368, 0.5482], ["Si", 0.4989, 0.0023, 0.5478], ["Si", 0.6584, 0.3332, 0.547], ["Si", 0.8404, 0.6643, 0.5469], ["Si", 0.8321, 0.1693, 0.5486], ["C", 0.167, 0.6643, 0.5332], ["C", 0.3338, 0.002, 0.5329], ["C", 0.1647, 0.1665, 0.5336], ["C", 0.3344, 0.5048, 0.5344], ["C", 0.5042, 0.8379, 0.5342], ["C", 0.4937, 0.333, 0.5339], ["C", 0.6728, 0.67, 0.5346], ["C", 0.8355, 0.0027, 0.5348], ["C", 0.6651, 0.1678, 0.5347], ["C", 0.8323, 0.4965, 0.5338], ["C", 0.9996, 0.8322, 0.5318], ["C", 0.0003, 0.3338, 0.5345], ["Si", 0.1665, 0.6641, 0.4948], ["Si", 0.3354, 0.0025, 0.4948], ["Si", 0.1664, 0.1675, 0.4962], ["Si", 0.3339, 0.5009, 0.4965], ["Si", 0.5018, 0.8342, 0.4965], ["Si", 0.4986, 0.3336, 0.4964], ["Si", 0.6675, 0.667, 0.4966], ["Si", 0.8335, 0.0011, 0.4967], ["Si", 0.667, 0.1668, 0.4967], ["Si", 0.8322, 0.4984, 0.4963], ["Si", 0.998, 0.8331, 0.4944], ["Si", 0.9992, 0.3326, 0.4966], ["C", 0.1667, 0.5, 0.4833], ["C", 0.3333, 0.8333, 0.4833], ["C", 0.1667, 1.0, 0.4833], ["C", 0.3333, 0.3333, 0.4833], ["C", 0.5, 0.6667, 0.4833], ["C", 0.5, 0.1667, 0.4833], ["C", 0.6667, 0.5, 0.4833], ["C", 0.8333, 0.8333, 0.4833], ["C", 0.6667, 1.0, 0.4833], ["C", 0.8333, 0.3333, 0.4833], ["C", 0.0, 0.6667, 0.4833], ["C", 0.0, 0.1667, 0.4833], ["Si", 0.1667, 0.5, 0.4456], ["Si", 0.3333, 0.8333, 0.4456], ["Si", 0.1667, 1.0, 0.4456], ["Si", 0.3333, 0.3333, 0.4456], ["Si", 0.5, 0.6667, 0.4456], ["Si", 0.5, 0.1667, 0.4456], ["Si", 0.6667, 0.5, 0.4456], ["Si", 0.8333, 0.8333, 0.4456], ["Si", 0.6667, 1.0, 0.4456], ["Si", 0.8333, 0.3333, 0.4456], ["Si", 0.0, 0.6667, 0.4456], ["Si", 0.0, 0.1667, 0.4456], ["C", 0.1667, 0.6667, 0.433], ["C", 0.3333, 0.0, 0.433], ["C", 0.1667, 0.1667, 0.433], ["C", 0.3333, 0.5, 0.433], ["C", 0.5, 0.8333, 0.433], ["C", 0.5, 0.3333, 0.433], ["C", 0.6667, 0.6667, 0.433], ["C", 0.8333, 0.0, 0.433], ["C", 0.6667, 0.1667, 0.433], ["C", 0.8333, 0.5, 0.433], ["C", 0.0, 0.8333, 0.433], ["C", 0.0, 0.3333, 0.433], ["Si", 0.1667, 0.6667, 0.3954], ["Si", 0.3333, 0.0, 0.3954], ["Si", 0.1667, 0.1667, 0.3954], ["Si", 0.3333, 0.5, 0.3954], ["Si", 0.5, 0.8333, 0.3954], ["Si", 0.5, 0.3333, 0.3954], ["Si", 0.6667, 0.6667, 0.3954], ["Si", 0.8333, 0.0, 0.3954], ["Si", 0.6667, 0.1667, 0.3954], ["Si", 0.8333, 0.5, 0.3954], ["Si", 0.0, 0.8333, 0.3954], ["Si", 0.0, 0.3333, 0.3954], ["C", 1.0, 0.5, 0.383], ["C", 0.1667, 0.8333, 0.383], ["C", 0.0, 0.0, 0.383], ["C", 0.1667, 0.3333, 0.383], ["C", 0.3333, 0.6667, 0.383], ["C", 0.3333, 0.1667, 0.383], ["C", 0.5, 0.5, 0.383], ["C", 0.6667, 0.8333, 0.383], ["C", 0.5, 1.0, 0.383], ["C", 0.6667, 0.3333, 0.383], ["C", 0.8333, 0.6667, 0.383], ["C", 0.8333, 0.1667, 0.383], ["Si", 1.0, 0.5, 0.3453], ["Si", 0.1667, 0.8333, 0.3453], ["Si", 0.0, 0.0, 0.3453], ["Si", 0.1667, 0.3333, 0.3453], ["Si", 0.3333, 0.6667, 0.3453], ["Si", 0.3333, 0.1667, 0.3453], ["Si", 0.5, 0.5, 0.3453], ["Si", 0.6667, 0.8333, 0.3453], ["Si", 0.5, 1.0, 0.3453], ["Si", 0.6667, 0.3333, 0.3453], ["Si", 0.8333, 0.6667, 0.3453], ["Si", 0.8333, 0.1667, 0.3453], ["C", 0.1667, 0.6667, 0.3327], ["C", 0.3333, 0.0, 0.3327], ["C", 0.1667, 0.1667, 0.3327], ["C", 0.3333, 0.5, 0.3327], ["C", 0.5, 0.8333, 0.3327], ["C", 0.5, 0.3333, 0.3327], ["C", 0.6667, 0.6667, 0.3327], ["C", 0.8333, 0.0, 0.3327], ["C", 0.6667, 0.1667, 0.3327], ["C", 0.8333, 0.5, 0.3327], ["C", 0.0, 0.8333, 0.3327], ["C", 0.0, 0.3333, 0.3327], ["H", 0.1667, 0.6667, 0.3114], ["H", 0.3333, 0.0, 0.3114], ["H", 0.1667, 0.1667, 0.3114], ["H", 0.3333, 0.5, 0.3114], ["H", 0.5, 0.8333, 0.3114], ["H", 0.5, 0.3333, 0.3114], ["H", 0.6667, 0.6667, 0.3114], ["H", 0.8333, 0.0, 0.3114], ["H", 0.6667, 0.1667, 0.3114], ["H", 0.8333, 0.5, 0.3114], ["H", 0.0, 0.8333, 0.3114], ["H", 0.0, 0.3333, 0.3114], ["Si", 0.9999, 0.5013, 0.9997], ["Si", 0.1684, 0.8363, 0.999], ["Si", 0.0016, 0.0036, 0.0087], ["Si", 0.1636, 0.3349, 0.9989], ["Si", 0.334, 0.6673, 1.0], ["Si", 0.3327, 0.165, 0.9988], ["Si", 0.4992, 0.4997, 0.9976], ["Si", 0.6712, 0.8347, 0.9985], ["Si", 0.4982, 0.9989, 0.9991], ["Si", 0.6649, 0.3325, 0.0011], ["Si", 0.8305, 0.665, 0.9981], ["Si", 0.8334, 0.1707, 0.9998], ["C", 0.1666, 0.6694, 0.0122], ["C", 0.3326, 0.9999, 0.0123], ["C", 0.1692, 0.1707, 0.0128], ["C", 0.3323, 0.4991, 0.0117], ["C", 0.5029, 0.8342, 0.0118], ["C", 0.497, 0.3329, 0.0121], ["C", 0.6662, 0.6663, 0.0117], ["C", 0.8338, 0.0033, 0.0128], ["C", 0.6653, 0.1648, 0.0128], ["C", 0.8336, 0.5018, 0.0123], ["C", 0.9995, 0.8336, 0.0119], ["C", 0.9994, 0.3348, 0.0127], ["Si", 0.167, 0.6673, 0.0499], ["Si", 0.3338, 0.0, 0.0498], ["Si", 0.1683, 0.1686, 0.0509], ["Si", 0.3334, 0.5001, 0.0495], ["Si", 0.5004, 0.8332, 0.0496], ["Si", 0.4994, 0.3334, 0.0497], ["Si", 0.6657, 0.6657, 0.0494], ["Si", 0.8322, 0.0005, 0.0509], ["Si", 0.6662, 0.1663, 0.0501], ["Si", 0.8331, 0.5003, 0.0499], ["Si", 0.9998, 0.8321, 0.0506], ["Si", 1.0, 0.3342, 0.05], ["C", 0.1667, 0.5, 0.0626], ["C", 0.3333, 0.8333, 0.0626], ["C", 0.1667, 1.0, 0.0626], ["C", 0.3333, 0.3333, 0.0626], ["C", 0.5, 0.6667, 0.0626], ["C", 0.5, 0.1667, 0.0626], ["C", 0.6667, 0.5, 0.0626], ["C", 0.8333, 0.8333, 0.0626], ["C", 0.6667, 1.0, 0.0626], ["C", 0.8333, 0.3333, 0.0626], ["C", 0.0, 0.6667, 0.0626], ["C", 0.0, 0.1667, 0.0626], ["Si", 0.1667, 0.5, 0.1003], ["Si", 0.3333, 0.8333, 0.1003], ["Si", 0.1667, 1.0, 0.1003], ["Si", 0.3333, 0.3333, 0.1003], ["Si", 0.5, 0.6667, 0.1003], ["Si", 0.5, 0.1667, 0.1003], ["Si", 0.6667, 0.5, 0.1003], ["Si", 0.8333, 0.8333, 0.1003], ["Si", 0.6667, 1.0, 0.1003], ["Si", 0.8333, 0.3333, 0.1003], ["Si", 0.0, 0.6667, 0.1003], ["Si", 0.0, 0.1667, 0.1003], ["C", 0.1667, 0.6667, 0.1129], ["C", 0.3333, 0.0, 0.1129], ["C", 0.1667, 0.1667, 0.1129], ["C", 0.3333, 0.5, 0.1129], ["C", 0.5, 0.8333, 0.1129], ["C", 0.5, 0.3333, 0.1129], ["C", 0.6667, 0.6667, 0.1129], ["C", 0.8333, 0.0, 0.1129], ["C", 0.6667, 0.1667, 0.1129], ["C", 0.8333, 0.5, 0.1129], ["C", 0.0, 0.8333, 0.1129], ["C", 0.0, 0.3333, 0.1129], ["Si", 0.1667, 0.6667, 0.1505], ["Si", 0.3333, 0.0, 0.1505], ["Si", 0.1667, 0.1667, 0.1505], ["Si", 0.3333, 0.5, 0.1505], ["Si", 0.5, 0.8333, 0.1505], ["Si", 0.5, 0.3333, 0.1505], ["Si", 0.6667, 0.6667, 0.1505], ["Si", 0.8333, 0.0, 0.1505], ["Si", 0.6667, 0.1667, 0.1505], ["Si", 0.8333, 0.5, 0.1505], ["Si", 0.0, 0.8333, 0.1505], ["Si", 0.0, 0.3333, 0.1505], ["C", 1.0, 0.5, 0.1629], ["C", 0.1667, 0.8333, 0.1629], ["C", 0.0, 0.0, 0.1629], ["C", 0.1667, 0.3333, 0.1629], ["C", 0.3333, 0.6667, 0.1629], ["C", 0.3333, 0.1667, 0.1629], ["C", 0.5, 0.5, 0.1629], ["C", 0.6667, 0.8333, 0.1629], ["C", 0.5, 1.0, 0.1629], ["C", 0.6667, 0.3333, 0.1629], ["C", 0.8333, 0.6667, 0.1629], ["C", 0.8333, 0.1667, 0.1629], ["Si", 1.0, 0.5, 0.2006], ["Si", 0.1667, 0.8333, 0.2006], ["Si", 0.0, 0.0, 0.2006], ["Si", 0.1667, 0.3333, 0.2006], ["Si", 0.3333, 0.6667, 0.2006], ["Si", 0.3333, 0.1667, 0.2006], ["Si", 0.5, 0.5, 0.2006], ["Si", 0.6667, 0.8333, 0.2006], ["Si", 0.5, 1.0, 0.2006], ["Si", 0.6667, 0.3333, 0.2006], ["Si", 0.8333, 0.6667, 0.2006], ["Si", 0.8333, 0.1667, 0.2006], ["C", 0.1667, 0.6667, 0.2132], ["C", 0.3333, 0.0, 0.2132], ["C", 0.1667, 0.1667, 0.2132], ["C", 0.3333, 0.5, 0.2132], ["C", 0.5, 0.8333, 0.2132], ["C", 0.5, 0.3333, 0.2132], ["C", 0.6667, 0.6667, 0.2132], ["C", 0.8333, 0.0, 0.2132], ["C", 0.6667, 0.1667, 0.2132], ["C", 0.8333, 0.5, 0.2132], ["C", 0.0, 0.8333, 0.2132], ["C", 0.0, 0.3333, 0.2132], ["H", 0.1667, 0.6667, 0.2345], ["H", 0.3333, 0.0, 0.2345], ["H", 0.1667, 0.1667, 0.2345], ["H", 0.3333, 0.5, 0.2345], ["H", 0.5, 0.8333, 0.2345], ["H", 0.5, 0.3333, 0.2345], ["H", 0.6667, 0.6667, 0.2345], ["H", 0.8333, 0.0, 0.2345], ["H", 0.6667, 0.1667, 0.2345], ["H", 0.8333, 0.5, 0.2345], ["H", 0.0, 0.8333, 0.2345], ["H", 0.0, 0.3333, 0.2345], ["Sr", 0.7017, 0.6644, 0.8708], ["Sr", 0.2702, 0.6764, 0.7575], ["O", 0.6403, 0.3378, 0.5789], ["O", 0.5347, 0.5401, 0.9064], ["O", 0.6992, 0.8513, 0.9669], ["O", 0.7772, 0.5083, 0.7094], ["O", 0.8699, 0.3611, 0.8137], ["O", 0.3366, 0.6997, 0.5792], ["Sr", 0.8084, 0.3621, 0.6069], ["Sr", 0.6316, 0.7889, 0.7513], ["O", 0.1733, 0.0467, 0.9142], ["Sc", 0.5242, 0.8275, 0.8204], ["O", 0.5744, 0.5428, 0.752], ["Sr", 0.2513, 0.6745, 0.8801], ["O", 0.0342, 0.568, 0.8577], ["O", 0.7383, 0.5198, 0.8342], ["Sc", 0.0116, 0.0546, 0.8888], ["O", 0.4306, 0.0232, 0.6826], ["O", 0.911, 0.8549, 0.7645], ["Sr", 0.9047, 0.7784, 0.7136], ["O", 0.4993, 0.4997, 0.9653], ["Sr", 0.5191, 0.7058, 0.9364], ["Sr", 0.5735, 0.1059, 0.7648], ["Sr", 0.3072, 0.9693, 0.8192], ["O", 0.4449, 0.1925, 0.8403], ["O", 0.3636, 0.4916, 0.6937], ["O", 0.4924, 0.0027, 0.9667], ["Sc", 0.6643, 0.4158, 0.7455], ["O", 0.0068, 0.9701, 0.5779], ["O", 0.0996, 0.4817, 0.6604], ["Sc", 0.9474, 0.5756, 0.8251], ["O", 0.8405, 0.6744, 0.9661], ["O", 0.4961, 0.2494, 0.7294], ["O", 0.311, 0.1514, 0.9669], ["O", 0.1287, 0.0828, 0.7119], ["O", 0.4455, 0.6962, 0.7891], ["O", 0.8016, 0.3155, 0.75], ["O", 0.1487, 0.3198, 0.9669], ["Sr", 0.9429, 0.9137, 0.9453], ["Sr", 0.0069, 0.1365, 0.6046], ["Sc", 0.6422, 0.305, 0.8256], ["O", 0.8765, 0.6731, 0.5784], ["O", 0.0371, 0.8068, 0.8164], ["Sr", 0.1736, 0.8722, 0.5914], ["O", 0.9226, 0.1599, 0.7897], ["Sc", 0.8214, 0.1614, 0.8258], ["O", 0.7647, 0.186, 0.6887], ["O", 0.332, 0.6689, 0.9676], ["O", 0.135, 0.192, 0.6486], ["O", 0.0195, 0.2018, 0.9131], ["Sc", 0.5985, 0.983, 0.6963], ["Sr", 0.6927, 0.4867, 0.9344], ["O", 0.8323, 0.1761, 0.5813], ["Sr", 0.5909, 0.6412, 0.6704], ["Sr", 0.298, 0.9912, 0.7241], ["O", 0.7144, 0.2072, 0.8546], ["Sc", 0.9561, 0.3649, 0.776], ["O", 0.2583, 0.908, 0.7714], ["Sr", 0.9467, 0.6288, 0.6582], ["O", 0.1733, 0.3323, 0.5797], ["O", 0.3992, 0.849, 0.8478], ["Sr", 0.2969, 0.7481, 0.6721], ["O", 0.1143, 0.3983, 0.748], ["O", 0.4749, 0.0016, 0.5794], ["Sc", 0.1807, 0.6702, 0.9449], ["O", 0.8861, 0.817, 0.6642], ["Sr", 0.3307, 0.3572, 0.7315], ["O", 0.6744, 0.8413, 0.5808], ["Sr", 0.9537, 0.417, 0.7097], ["O", 0.0123, 0.5081, 0.5798], ["O", 0.3929, 0.5188, 0.6371], ["O", 0.8318, 0.1734, 0.9674], ["Sr", 0.7149, 0.6748, 0.6063], ["O", 0.5092, 0.519, 0.5793], ["Sc", 0.6558, 0.1763, 0.9457], ["O", 0.0098, 0.5029, 0.9673], ["O", 0.8561, 0.8656, 0.9004], ["O", 0.6655, 0.7678, 0.8303], ["O", 0.5955, 0.3297, 0.7867], ["O", 0.4983, 0.1677, 0.9221], ["Sr", 0.9067, 0.9378, 0.8138], ["O", 0.3019, 0.8306, 0.9181], ["Sr", 0.6055, 0.289, 0.682], ["Sr", 0.2001, 0.5213, 0.6082], ["Sr", 0.9326, 0.3331, 0.8805], ["O", 0.8157, 0.3153, 0.922], ["O", 0.6906, 0.4611, 0.6404], ["Sr", 0.441, 0.333, 0.6088], ["O", 0.0304, 0.5926, 0.7817], ["Sr", 0.8887, 0.0436, 0.6734], ["O", 0.3082, 0.14, 0.5794], ["O", 0.6224, 0.0306, 0.8072], ["O", 0.7664, 0.9304, 0.714], ["O", 0.5792, 0.8616, 0.6633], ["O", 0.4818, 0.8907, 0.7315], ["Sr", 0.3066, 0.3149, 0.931], ["O", 0.6627, 0.3277, 0.9691], ["O", 0.1138, 0.7558, 0.7008], ["O", 0.1636, 0.8385, 0.9662], ["O", 0.1807, 0.8061, 0.6358], ["Sc", 0.0474, 0.7871, 0.7775], ["Sr", 0.5551, 0.5318, 0.8007], ["Sr", 0.5228, 0.8753, 0.6098], ["O", 0.9447, 0.1098, 0.8525], ["Sc", 0.9954, 0.3319, 0.9412], ["O", 0.1419, 0.5122, 0.9189], ["Sr", 0.4911, 0.0811, 0.8774], ["Sc", 0.312, 0.0082, 0.9373], ["Sr", 0.9693, 0.0989, 0.7441], ["Sr", 0.1778, 0.9954, 0.6658], ["Sc", 0.2354, 0.4011, 0.6627]]}, "structure_after_r2scan": {"lattice_angstrom": [[9.228, 5.328, 0.0], [-9.228, 5.328, 0.0], [0.0, 0.0, 50.2]], "sites_fractional": [["Si", 0.999, 0.4977, 0.5472], ["Si", 0.167, 0.832, 0.5341], ["Si", 0.001, 0.996, 0.546], ["Si", 0.1679, 0.3333, 0.547], ["Si", 0.3387, 0.6743, 0.5467], ["Si", 0.3264, 0.1628, 0.547], ["Si", 0.5007, 0.5029, 0.5469], ["Si", 0.6705, 0.8351, 0.5478], ["Si", 0.4991, 0.0012, 0.5474], ["Si", 0.6588, 0.3326, 0.5467], ["Si", 0.8403, 0.6633, 0.5465], ["Si", 0.8322, 0.1676, 0.5483], ["C", 0.1666, 0.6642, 0.5331], ["C", 0.3339, 0.0007, 0.5326], ["C", 0.1645, 0.1657, 0.5335], ["C", 0.3335, 0.5034, 0.5344], ["C", 0.5042, 0.8369, 0.534], ["C", 0.4936, 0.3316, 0.5338], ["C", 0.6717, 0.6682, 0.5346], ["C", 0.835, 0.0013, 0.5347], ["C", 0.6655, 0.1673, 0.5346], ["C", 0.8323, 0.4957, 0.5337], ["C", 0.9994, 0.8313, 0.5317], ["C", 0.0002, 0.3327, 0.5344], ["Si", 0.1664, 0.6641, 0.4948], ["Si", 0.3352, 0.002, 0.4947], ["Si", 0.1663, 0.1674, 0.4962], ["Si", 0.3338, 0.5007, 0.4965], ["Si", 0.5019, 0.8341, 0.4964], ["Si", 0.4983, 0.3333, 0.4964], ["Si", 0.6674, 0.6666, 0.4967], ["Si", 0.8336, 0.001, 0.4967], ["Si", 0.6671, 0.1666, 0.4967], ["Si", 0.8322, 0.4981, 0.4963], ["Si", 0.9981, 0.833, 0.4943], ["Si", 0.9991, 0.3324, 0.4966], ["C", 0.1667, 0.5, 0.4833], ["C", 0.3333, 0.8333, 0.4833], ["C", 0.1667, 1.0, 0.4833], ["C", 0.3333, 0.3333, 0.4833], ["C", 0.5, 0.6667, 0.4833], ["C", 0.5, 0.1667, 0.4833], ["C", 0.6667, 0.5, 0.4833], ["C", 0.8333, 0.8333, 0.4833], ["C", 0.6667, 1.0, 0.4833], ["C", 0.8333, 0.3333, 0.4833], ["C", 0.0, 0.6667, 0.4833], ["C", 0.0, 0.1667, 0.4833], ["Si", 0.1667, 0.5, 0.4456], ["Si", 0.3333, 0.8333, 0.4456], ["Si", 0.1667, 1.0, 0.4456], ["Si", 0.3333, 0.3333, 0.4456], ["Si", 0.5, 0.6667, 0.4456], ["Si", 0.5, 0.1667, 0.4456], ["Si", 0.6667, 0.5, 0.4456], ["Si", 0.8333, 0.8333, 0.4456], ["Si", 0.6667, 1.0, 0.4456], ["Si", 0.8333, 0.3333, 0.4456], ["Si", 0.0, 0.6667, 0.4456], ["Si", 0.0, 0.1667, 0.4456], ["C", 0.1667, 0.6667, 0.433], ["C", 0.3333, 0.0, 0.433], ["C", 0.1667, 0.1667, 0.433], ["C", 0.3333, 0.5, 0.433], ["C", 0.5, 0.8333, 0.433], ["C", 0.5, 0.3333, 0.433], ["C", 0.6667, 0.6667, 0.433], ["C", 0.8333, 0.0, 0.433], ["C", 0.6667, 0.1667, 0.433], ["C", 0.8333, 0.5, 0.433], ["C", 0.0, 0.8333, 0.433], ["C", 0.0, 0.3333, 0.433], ["Si", 0.1667, 0.6667, 0.3954], ["Si", 0.3333, 0.0, 0.3954], ["Si", 0.1667, 0.1667, 0.3954], ["Si", 0.3333, 0.5, 0.3954], ["Si", 0.5, 0.8333, 0.3954], ["Si", 0.5, 0.3333, 0.3954], ["Si", 0.6667, 0.6667, 0.3954], ["Si", 0.8333, 0.0, 0.3954], ["Si", 0.6667, 0.1667, 0.3954], ["Si", 0.8333, 0.5, 0.3954], ["Si", 0.0, 0.8333, 0.3954], ["Si", 0.0, 0.3333, 0.3954], ["C", 1.0, 0.5, 0.383], ["C", 0.1667, 0.8333, 0.383], ["C", 0.0, 0.0, 0.383], ["C", 0.1667, 0.3333, 0.383], ["C", 0.3333, 0.6667, 0.383], ["C", 0.3333, 0.1667, 0.383], ["C", 0.5, 0.5, 0.383], ["C", 0.6667, 0.8333, 0.383], ["C", 0.5, 1.0, 0.383], ["C", 0.6667, 0.3333, 0.383], ["C", 0.8333, 0.6667, 0.383], ["C", 0.8333, 0.1667, 0.383], ["Si", 1.0, 0.5, 0.3453], ["Si", 0.1667, 0.8333, 0.3453], ["Si", 0.0, 0.0, 0.3453], ["Si", 0.1667, 0.3333, 0.3453], ["Si", 0.3333, 0.6667, 0.3453], ["Si", 0.3333, 0.1667, 0.3453], ["Si", 0.5, 0.5, 0.3453], ["Si", 0.6667, 0.8333, 0.3453], ["Si", 0.5, 1.0, 0.3453], ["Si", 0.6667, 0.3333, 0.3453], ["Si", 0.8333, 0.6667, 0.3453], ["Si", 0.8333, 0.1667, 0.3453], ["C", 0.1667, 0.6667, 0.3327], ["C", 0.3333, 0.0, 0.3327], ["C", 0.1667, 0.1667, 0.3327], ["C", 0.3333, 0.5, 0.3327], ["C", 0.5, 0.8333, 0.3327], ["C", 0.5, 0.3333, 0.3327], ["C", 0.6667, 0.6667, 0.3327], ["C", 0.8333, 0.0, 0.3327], ["C", 0.6667, 0.1667, 0.3327], ["C", 0.8333, 0.5, 0.3327], ["C", 0.0, 0.8333, 0.3327], ["C", 0.0, 0.3333, 0.3327], ["H", 0.1667, 0.6667, 0.3114], ["H", 0.3333, 0.0, 0.3114], ["H", 0.1667, 0.1667, 0.3114], ["H", 0.3333, 0.5, 0.3114], ["H", 0.5, 0.8333, 0.3114], ["H", 0.5, 0.3333, 0.3114], ["H", 0.6667, 0.6667, 0.3114], ["H", 0.8333, 0.0, 0.3114], ["H", 0.6667, 0.1667, 0.3114], ["H", 0.8333, 0.5, 0.3114], ["H", 0.0, 0.8333, 0.3114], ["H", 0.0, 0.3333, 0.3114], ["Si", 0.9993, 0.4997, 0.9996], ["Si", 0.1682, 0.8347, 0.999], ["Si", 0.0013, 0.0025, 0.0089], ["Si", 0.1633, 0.3331, 0.9991], ["Si", 0.3335, 0.6659, 1.0], ["Si", 0.3321, 0.1634, 0.9987], ["Si", 0.4985, 0.4983, 0.9978], ["Si", 0.6704, 0.8332, 0.9987], ["Si", 0.4976, 0.9976, 0.9991], ["Si", 0.6645, 0.3316, 0.001], ["Si", 0.8295, 0.6635, 0.9982], ["Si", 0.8328, 0.1692, 1.0], ["C", 0.1661, 0.6678, 0.0121], ["C", 0.3322, 0.9987, 0.0122], ["C", 0.1689, 0.1692, 0.0128], ["C", 0.332, 0.498, 0.0117], ["C", 0.5022, 0.8331, 0.0117], ["C", 0.4969, 0.3318, 0.0119], ["C", 0.6655, 0.6651, 0.0117], ["C", 0.8333, 0.0019, 0.0128], ["C", 0.6648, 0.164, 0.0127], ["C", 0.8331, 0.5004, 0.0122], ["C", 0.9992, 0.8324, 0.0118], ["C", 0.999, 0.3336, 0.0126], ["Si", 0.167, 0.667, 0.0498], ["Si", 0.3338, 0.9997, 0.0497], ["Si", 0.1682, 0.1683, 0.0509], ["Si", 0.3332, 0.4998, 0.0495], ["Si", 0.5003, 0.8328, 0.0495], ["Si", 0.4993, 0.3331, 0.0496], ["Si", 0.6655, 0.6653, 0.0493], ["Si", 0.8323, 0.0003, 0.051], ["Si", 0.6662, 0.1662, 0.05], ["Si", 0.8329, 0.5, 0.0497], ["Si", 0.9997, 0.832, 0.0507], ["Si", 0.9999, 0.3341, 0.05], ["C", 0.1667, 0.5, 0.0626], ["C", 0.3333, 0.8333, 0.0626], ["C", 0.1667, 1.0, 0.0626], ["C", 0.3333, 0.3333, 0.0626], ["C", 0.5, 0.6667, 0.0626], ["C", 0.5, 0.1667, 0.0626], ["C", 0.6667, 0.5, 0.0626], ["C", 0.8333, 0.8333, 0.0626], ["C", 0.6667, 1.0, 0.0626], ["C", 0.8333, 0.3333, 0.0626], ["C", 0.0, 0.6667, 0.0626], ["C", 0.0, 0.1667, 0.0626], ["Si", 0.1667, 0.5, 0.1003], ["Si", 0.3333, 0.8333, 0.1003], ["Si", 0.1667, 1.0, 0.1003], ["Si", 0.3333, 0.3333, 0.1003], ["Si", 0.5, 0.6667, 0.1003], ["Si", 0.5, 0.1667, 0.1003], ["Si", 0.6667, 0.5, 0.1003], ["Si", 0.8333, 0.8333, 0.1003], ["Si", 0.6667, 1.0, 0.1003], ["Si", 0.8333, 0.3333, 0.1003], ["Si", 0.0, 0.6667, 0.1003], ["Si", 0.0, 0.1667, 0.1003], ["C", 0.1667, 0.6667, 0.1129], ["C", 0.3333, 0.0, 0.1129], ["C", 0.1667, 0.1667, 0.1129], ["C", 0.3333, 0.5, 0.1129], ["C", 0.5, 0.8333, 0.1129], ["C", 0.5, 0.3333, 0.1129], ["C", 0.6667, 0.6667, 0.1129], ["C", 0.8333, 0.0, 0.1129], ["C", 0.6667, 0.1667, 0.1129], ["C", 0.8333, 0.5, 0.1129], ["C", 0.0, 0.8333, 0.1129], ["C", 0.0, 0.3333, 0.1129], ["Si", 0.1667, 0.6667, 0.1505], ["Si", 0.3333, 0.0, 0.1505], ["Si", 0.1667, 0.1667, 0.1505], ["Si", 0.3333, 0.5, 0.1505], ["Si", 0.5, 0.8333, 0.1505], ["Si", 0.5, 0.3333, 0.1505], ["Si", 0.6667, 0.6667, 0.1505], ["Si", 0.8333, 0.0, 0.1505], ["Si", 0.6667, 0.1667, 0.1505], ["Si", 0.8333, 0.5, 0.1505], ["Si", 0.0, 0.8333, 0.1505], ["Si", 0.0, 0.3333, 0.1505], ["C", 1.0, 0.5, 0.1629], ["C", 0.1667, 0.8333, 0.1629], ["C", 0.0, 0.0, 0.1629], ["C", 0.1667, 0.3333, 0.1629], ["C", 0.3333, 0.6667, 0.1629], ["C", 0.3333, 0.1667, 0.1629], ["C", 0.5, 0.5, 0.1629], ["C", 0.6667, 0.8333, 0.1629], ["C", 0.5, 1.0, 0.1629], ["C", 0.6667, 0.3333, 0.1629], ["C", 0.8333, 0.6667, 0.1629], ["C", 0.8333, 0.1667, 0.1629], ["Si", 1.0, 0.5, 0.2006], ["Si", 0.1667, 0.8333, 0.2006], ["Si", 0.0, 0.0, 0.2006], ["Si", 0.1667, 0.3333, 0.2006], ["Si", 0.3333, 0.6667, 0.2006], ["Si", 0.3333, 0.1667, 0.2006], ["Si", 0.5, 0.5, 0.2006], ["Si", 0.6667, 0.8333, 0.2006], ["Si", 0.5, 1.0, 0.2006], ["Si", 0.6667, 0.3333, 0.2006], ["Si", 0.8333, 0.6667, 0.2006], ["Si", 0.8333, 0.1667, 0.2006], ["C", 0.1667, 0.6667, 0.2132], ["C", 0.3333, 0.0, 0.2132], ["C", 0.1667, 0.1667, 0.2132], ["C", 0.3333, 0.5, 0.2132], ["C", 0.5, 0.8333, 0.2132], ["C", 0.5, 0.3333, 0.2132], ["C", 0.6667, 0.6667, 0.2132], ["C", 0.8333, 0.0, 0.2132], ["C", 0.6667, 0.1667, 0.2132], ["C", 0.8333, 0.5, 0.2132], ["C", 0.0, 0.8333, 0.2132], ["C", 0.0, 0.3333, 0.2132], ["H", 0.1667, 0.6667, 0.2345], ["H", 0.3333, 0.0, 0.2345], ["H", 0.1667, 0.1667, 0.2345], ["H", 0.3333, 0.5, 0.2345], ["H", 0.5, 0.8333, 0.2345], ["H", 0.5, 0.3333, 0.2345], ["H", 0.6667, 0.6667, 0.2345], ["H", 0.8333, 0.0, 0.2345], ["H", 0.6667, 0.1667, 0.2345], ["H", 0.8333, 0.5, 0.2345], ["H", 0.0, 0.8333, 0.2345], ["H", 0.0, 0.3333, 0.2345], ["Sr", 0.7059, 0.6542, 0.8715], ["Sr", 0.2787, 0.6629, 0.7574], ["O", 0.6413, 0.3382, 0.5787], ["O", 0.53, 0.537, 0.9057], ["O", 0.6988, 0.8504, 0.967], ["O", 0.787, 0.4944, 0.7097], ["O", 0.8771, 0.3473, 0.8134], ["O", 0.3361, 0.6985, 0.5788], ["Sr", 0.8092, 0.3583, 0.6061], ["Sr", 0.6405, 0.7731, 0.752], ["O", 0.1732, 0.0404, 0.9139], ["Sc", 0.5303, 0.8118, 0.8207], ["O", 0.582, 0.5264, 0.7524], ["Sr", 0.2612, 0.6644, 0.8809], ["O", 0.0476, 0.5552, 0.8569], ["O", 0.7479, 0.5085, 0.8341], ["Sc", 0.0127, 0.0456, 0.89], ["O", 0.4424, 0.0095, 0.6821], ["O", 0.9197, 0.8395, 0.7648], ["Sr", 0.9171, 0.7653, 0.714], ["O", 0.4986, 0.4978, 0.9653], ["Sr", 0.5184, 0.7023, 0.9372], ["Sr", 0.583, 0.09, 0.7651], ["Sr", 0.3161, 0.9566, 0.8196], ["O", 0.4539, 0.1814, 0.8401], ["O", 0.3743, 0.4729, 0.6929], ["O", 0.4917, 0.0008, 0.9666], ["Sc", 0.6718, 0.3993, 0.7458], ["O", 0.0059, 0.968, 0.5777], ["O", 0.1076, 0.4669, 0.6604], ["Sc", 0.9568, 0.5625, 0.825], ["O", 0.8399, 0.6728, 0.9661], ["O", 0.5046, 0.2339, 0.729], ["O", 0.3103, 0.1483, 0.9667], ["O", 0.1342, 0.0652, 0.7114], ["O", 0.4522, 0.6824, 0.7892], ["O", 0.8087, 0.2987, 0.7501], ["O", 0.1483, 0.3163, 0.9669], ["Sr", 0.9418, 0.9125, 0.9465], ["Sr", 0.0073, 0.1328, 0.6046], ["Sc", 0.6521, 0.2932, 0.8257], ["O", 0.8763, 0.6721, 0.5781], ["O", 0.0473, 0.7928, 0.8164], ["Sr", 0.1705, 0.8642, 0.5913], ["O", 0.9339, 0.1467, 0.79], ["Sc", 0.8302, 0.148, 0.826], ["O", 0.7771, 0.1718, 0.6886], ["O", 0.3309, 0.6668, 0.9675], ["O", 0.1522, 0.1817, 0.6476], ["O", 0.0174, 0.1947, 0.9134], ["Sc", 0.6111, 0.9687, 0.6962], ["Sr", 0.6893, 0.4854, 0.9351], ["O", 0.8328, 0.1731, 0.5811], ["Sr", 0.6027, 0.6262, 0.6701], ["Sr", 0.3091, 0.9758, 0.7235], ["O", 0.7222, 0.1942, 0.8543], ["Sc", 0.9642, 0.3499, 0.776], ["O", 0.2665, 0.8934, 0.7712], ["Sr", 0.9551, 0.6153, 0.6585], ["O", 0.1719, 0.3294, 0.5796], ["O", 0.4084, 0.8385, 0.8481], ["Sr", 0.3086, 0.7328, 0.6721], ["O", 0.1209, 0.3823, 0.7474], ["O", 0.4762, 0.0008, 0.5792], ["Sc", 0.1789, 0.6664, 0.9451], ["O", 0.9034, 0.8084, 0.6652], ["Sr", 0.3385, 0.3412, 0.7312], ["O", 0.6739, 0.8379, 0.5805], ["Sr", 0.9635, 0.4042, 0.71], ["O", 0.0136, 0.5069, 0.5795], ["O", 0.4002, 0.515, 0.6366], ["O", 0.8306, 0.1699, 0.9674], ["Sr", 0.7082, 0.6662, 0.6053], ["O", 0.5044, 0.5127, 0.5791], ["Sc", 0.6563, 0.173, 0.9461], ["O", 0.0088, 0.5, 0.9671], ["O", 0.8562, 0.8559, 0.9012], ["O", 0.6724, 0.7525, 0.83], ["O", 0.6042, 0.3136, 0.7865], ["O", 0.4991, 0.1615, 0.9218], ["Sr", 0.9156, 0.923, 0.8149], ["O", 0.306, 0.8257, 0.9182], ["Sr", 0.6159, 0.2751, 0.6824], ["Sr", 0.204, 0.5206, 0.6078], ["Sr", 0.9361, 0.3258, 0.8812], ["O", 0.8154, 0.3099, 0.9218], ["O", 0.6958, 0.4541, 0.6415], ["Sr", 0.4379, 0.3234, 0.608], ["O", 0.0371, 0.5776, 0.7809], ["Sr", 0.9087, 0.0345, 0.6751], ["O", 0.3064, 0.1345, 0.5788], ["O", 0.6335, 0.0132, 0.807], ["O", 0.7765, 0.9161, 0.7147], ["O", 0.5904, 0.8468, 0.6639], ["O", 0.4902, 0.8747, 0.7311], ["Sr", 0.3043, 0.3098, 0.9313], ["O", 0.6627, 0.3256, 0.9689], ["O", 0.1251, 0.7399, 0.701], ["O", 0.1634, 0.8349, 0.966], ["O", 0.1908, 0.7911, 0.6355], ["Sc", 0.0563, 0.7728, 0.7777], ["Sr", 0.5639, 0.5167, 0.8012], ["Sr", 0.5226, 0.8729, 0.609], ["O", 0.9517, 0.0953, 0.8524], ["Sc", 0.995, 0.3277, 0.9419], ["O", 0.1419, 0.5065, 0.9192], ["Sr", 0.5008, 0.0726, 0.8779], ["Sc", 0.314, 0.0039, 0.9377], ["Sr", 0.9774, 0.0821, 0.7448], ["Sr", 0.1881, 0.9802, 0.6651], ["Sc", 0.2462, 0.3898, 0.6618]]}, "definitions": "The barrier for holes is the channel's valence edge less the insulator's, and that for electrons is the insulator's conduction edge less the channel's. By our own rule, the glass's valence edge passes over one filled level for every 20 anions, which in oxides usually puts it 0.2 to 0.7 eV under the highest, and with nitrogen can put it further. Its conduction edge passes over up to as many empty levels that are spread over fewer than ten atoms.", "run_times": ["r²SCAN and HSE06 on the channel's crystal (8 atoms): 8 s on 16 vCPUs (Intel Xeon).", "melt, quench and vibrations of the glass with PET-MAD, 6 runs (101 atoms): 1,729 to 1,789 s each on 4 vCPUs (AMD EPYC).", "r²SCAN relaxation of the glass in the DFT code, 6 runs (101 atoms): 144 to 519 s each on 16 vCPUs (AMD EPYC, Intel Xeon).", "levels of the glass in the DFT code, once with HSE06 and twice with dielectric-dependent PBE0, 6 runs (101 atoms): 299 to 810 s each on 16 vCPUs (AMD EPYC, Intel Xeon).", "melt and quench of the insulator on the channel with PET-MAD, 10 runs (279 atoms): 1,372 to 1,769 s each on 16 vCPUs (AMD EPYC).", "r²SCAN relaxation of the stack in the DFT code, 10 runs (375 atoms): 233 to 799 s each on 16 vCPUs (Intel Xeon)."]}